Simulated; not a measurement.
{"series": "Fluorite oxides with 2 Lu on cation sites and 1 anion vacancy, in a cell of 32 formula units, as a (001) film at +2% strain", "what_changes": "the host", "about": "These values are gathered from the members' own records, and the series may have further members that aren't given here. A pair of members is compared in the methods that have both. The methods disagree on it if two put it in opposite orders, each by more than any stated margin, and it's otherwise too close to tell if one is within that margin. Signs are counted likewise. A percentage is null where the mean size is within the margin. Agreement between methods doesn't show that they're right.", "quantities": [{"quantity": "the monoclinic (P2₁/c) phase's energy over that of the polar phase in the film's named orientation, in meV per formula unit", "methods_and_checks": ["DFT, from structures that the learned potential PET-MAD proposed. Each semilocal functional has its own relaxations, and any other method is a single point on those of r²SCAN+rVV10. A film is a bulk cell, strained from its own composition's stress-free polar phase. This phase takes its lowest orientation on that plane in r²SCAN+rVV10, while the polar one that it's set against isn't turned. The other methods mostly keep that orientation, which needn't be their lowest. The nearest checks against measurements follow, for r²SCAN+rVV10. The tetragonal phase's energy over the monoclinic's at 0 K, against the heats of that change in hot HfO2 and ZrO2: 28% too high on 2 values (mark 30%); the change is 98% off. This missed our marks. Whether the dopants with which one lab found a high remanent polarisation (Y, La, Sr, Ba, Nd, Sm and Er) favour polar over monoclinic HfO2, at 6.25%, more than those with a low one (Al, Ga, In, Mg, Co and Ni): 42 of 42 pairs go the right way. This met our marks. The order within either group wasn't tested. Which way HfO2's phases move with more Y, Sr, Ba, Mg or Ce, against experiment: 5 of 6 go the right way. This met our marks. The wrong one is Mg's."], "members": [{"member": "Hf0.5Zr0.5O2", "r²SCAN+rVV10": -64.8, "r²SCAN": -80.9, "PBEsol": -80.6, "LDA": -70.3, "HSE06": -88.6}, {"member": "HfO2", "r²SCAN+rVV10": -70.6, "r²SCAN": -87.2, "PBEsol": -85.1, "LDA": -75.7, "HSE06": -86.4}, {"member": "ZrO2", "r²SCAN+rVV10": -59.9, "r²SCAN": -75.6, "PBEsol": -77.1, "LDA": -66.0, "HSE06": -91.7}], "agreement": {"margin": 2.0, "all methods": {"on_each_member's_sign": {"agree": 3, "disagree": 0}, "on_each_pair's_order": {"agree": 0, "disagree": 3}}, "r²SCAN against r²SCAN+rVV10": {"on_each_member's_sign": {"agree": 3, "disagree": 0}, "on_each_pair's_order": {"agree": 3, "disagree": 0}, "mean_difference": -16.1, "mean_absolute_difference_as_percent_of_the_mean_size": 24.8, "mean_absolute_difference_in_changes_between_members_as_percent_of_their_mean_size": 8.4}, "PBEsol against r²SCAN+rVV10": {"on_each_member's_sign": {"agree": 3, "disagree": 0}, "on_each_pair's_order": {"agree": 3, "disagree": 0}, "mean_difference": -15.8, "mean_absolute_difference_as_percent_of_the_mean_size": 24.3, "mean_absolute_difference_in_changes_between_members_as_percent_of_their_mean_size": 25.2}, "LDA against r²SCAN+rVV10": {"on_each_member's_sign": {"agree": 3, "disagree": 0}, "on_each_pair's_order": {"agree": 3, "disagree": 0}, "mean_difference": -5.57, "mean_absolute_difference_as_percent_of_the_mean_size": 8.6, "mean_absolute_difference_in_changes_between_members_as_percent_of_their_mean_size": 9.3}, "HSE06 against r²SCAN+rVV10": {"on_each_member's_sign": {"agree": 3, "disagree": 0}, "on_each_pair's_order": {"agree": 0, "disagree": 3}, "mean_difference": -23.8, "mean_absolute_difference_as_percent_of_the_mean_size": 36.6, "mean_absolute_difference_in_changes_between_members_as_percent_of_their_mean_size": 149.5}}}, {"quantity": "the tetragonal (P4₂/nmc) phase's energy over that of the polar phase in the film's named orientation, in meV per formula unit", "methods_and_checks": ["DFT, from structures that the learned potential PET-MAD proposed. Each semilocal functional has its own relaxations, and any other method is a single point on those of r²SCAN+rVV10. A film is a bulk cell, strained from its own composition's stress-free polar phase. This phase takes its lowest orientation on that plane in r²SCAN+rVV10, while the polar one that it's set against isn't turned. The other methods mostly keep that orientation, which needn't be their lowest. The nearest checks against measurements follow, for r²SCAN+rVV10. The tetragonal phase's energy over the monoclinic's at 0 K, against the heats of that change in hot HfO2 and ZrO2: 28% too high on 2 values (mark 30%); the change is 98% off. This missed our marks. Whether the dopants with which one lab found a high remanent polarisation (Y, La, Sr, Ba, Nd, Sm and Er) favour polar over monoclinic HfO2, at 6.25%, more than those with a low one (Al, Ga, In, Mg, Co and Ni): 42 of 42 pairs go the right way. This met our marks. The order within either group wasn't tested. Which way HfO2's phases move with more Y, Sr, Ba, Mg or Ce, against experiment: 5 of 6 go the right way. This met our marks. The wrong one is Mg's."], "members": [{"member": "Hf0.5Zr0.5O2", "note": "Its own record lists a doubt. The cell that is listed as tetragonal is so only on average. It has distorted with the cell's own period, and only 0% of the Hf and Zr that could have eight bonds keep them. An undistorted tetragonal phase would lie higher. In r²SCAN, the tetragonal phase distorted past our own limits for counting it as that phase. In PBEsol, the tetragonal phase distorted past our own limits for counting it as that phase. In LDA, the tetragonal phase distorted past our own limits for counting it as that phase.", "r²SCAN+rVV10": -14.4, "HSE06": -40.5}, {"member": "HfO2", "note": "Its own record lists a doubt. The cell that is listed as tetragonal is so only on average. It has distorted with the cell's own period, and only 8% of the Hf and Zr that could have eight bonds keep them. An undistorted tetragonal phase would lie higher.", "r²SCAN+rVV10": 27.5, "r²SCAN": 16.1, "PBEsol": 20.4, "LDA": 31.7, "HSE06": 14.1}, {"member": "ZrO2", "note": "No value, as the tetragonal phase distorted past our own limits for counting it as that phase."}], "agreement": {"margin": 2.0, "all methods": {"on_each_member's_sign": {"agree": 2, "disagree": 0}, "on_each_pair's_order": {"agree": 1, "disagree": 0}}, "HSE06 against r²SCAN+rVV10": {"on_each_member's_sign": {"agree": 2, "disagree": 0}, "on_each_pair's_order": {"agree": 1, "disagree": 0}, "mean_difference": -19.8, "mean_absolute_difference_as_percent_of_the_mean_size": 94.3, "mean_absolute_difference_in_changes_between_members_as_percent_of_their_mean_size": 30.3}}}, {"quantity": "the best-oriented polar phase's energy over that of the polar phase in the film's named orientation, in meV per formula unit", "methods_and_checks": ["DFT, from structures that the learned potential PET-MAD proposed. Each semilocal functional has its own relaxations, and any other method is a single point on those of r²SCAN+rVV10. A film is a bulk cell, strained from its own composition's stress-free polar phase. This phase takes its lowest orientation on that plane in r²SCAN+rVV10, while the polar one that it's set against isn't turned. The other methods mostly keep that orientation, which needn't be their lowest. The nearest checks against measurements follow, for r²SCAN+rVV10. The tetragonal phase's energy over the monoclinic's at 0 K, against the heats of that change in hot HfO2 and ZrO2: 28% too high on 2 values (mark 30%); the change is 98% off. This missed our marks. Whether the dopants with which one lab found a high remanent polarisation (Y, La, Sr, Ba, Nd, Sm and Er) favour polar over monoclinic HfO2, at 6.25%, more than those with a low one (Al, Ga, In, Mg, Co and Ni): 42 of 42 pairs go the right way. This met our marks. The order within either group wasn't tested. Which way HfO2's phases move with more Y, Sr, Ba, Mg or Ce, against experiment: 5 of 6 go the right way. This met our marks. The wrong one is Mg's."], "members": [{"member": "Hf0.5Zr0.5O2", "r²SCAN+rVV10": -14.7, "r²SCAN": -14.6, "PBEsol": -13.6, "LDA": -13.4, "HSE06": -13.5}, {"member": "HfO2", "r²SCAN+rVV10": -15.9, "r²SCAN": -15.7, "PBEsol": -14.5, "LDA": -14.4, "HSE06": -12.1}, {"member": "ZrO2", "r²SCAN+rVV10": -13.9, "r²SCAN": -13.9, "PBEsol": -13.0, "LDA": -12.7, "HSE06": -14.6}], "agreement": {"margin": 2.0, "all methods": {"on_each_member's_sign": {"agree": 3, "disagree": 0}, "on_each_pair's_order": {"agree": 0, "disagree": 0, "too_close_to_tell": 3}}, "r²SCAN against r²SCAN+rVV10": {"on_each_member's_sign": {"agree": 3, "disagree": 0}, "on_each_pair's_order": {"agree": 0, "disagree": 0, "too_close_to_tell": 3}, "mean_difference": 0.1, "mean_absolute_difference_as_percent_of_the_mean_size": 0.7, "mean_absolute_difference_in_changes_between_members_as_percent_of_their_mean_size": null}, "PBEsol against r²SCAN+rVV10": {"on_each_member's_sign": {"agree": 3, "disagree": 0}, "on_each_pair's_order": {"agree": 0, "disagree": 0, "too_close_to_tell": 3}, "mean_difference": 1.13, "mean_absolute_difference_as_percent_of_the_mean_size": 7.6, "mean_absolute_difference_in_changes_between_members_as_percent_of_their_mean_size": null}, "LDA against r²SCAN+rVV10": {"on_each_member's_sign": {"agree": 3, "disagree": 0}, "on_each_pair's_order": {"agree": 0, "disagree": 0, "too_close_to_tell": 3}, "mean_difference": 1.33, "mean_absolute_difference_as_percent_of_the_mean_size": 9.0, "mean_absolute_difference_in_changes_between_members_as_percent_of_their_mean_size": null}, "HSE06 against r²SCAN+rVV10": {"on_each_member's_sign": {"agree": 3, "disagree": 0}, "on_each_pair's_order": {"agree": 0, "disagree": 0, "too_close_to_tell": 3}, "mean_difference": 1.43, "mean_absolute_difference_as_percent_of_the_mean_size": 12.8, "mean_absolute_difference_in_changes_between_members_as_percent_of_their_mean_size": null}}}, {"quantity": "the polar phase's gap, in eV", "methods_and_checks": ["DFT, from structures that the learned potential PET-MAD proposed. Each semilocal functional has its own relaxations, and any other method is a single point on those of r²SCAN+rVV10. A film is a bulk cell, strained from its own composition's stress-free polar phase. The gap counts a defect's level. The nearest checks against measurements follow. The HSE06 gap, against a film of Hf0.5Zr0.5O2: 6% too high on 1 value (mark 10%). This met our marks."], "members": [{"member": "Hf0.5Zr0.5O2", "r²SCAN+rVV10": 3.78, "r²SCAN": 3.87, "PBEsol": 3.4, "LDA": 3.35, "HSE06": 4.91}, {"member": "HfO2", "r²SCAN+rVV10": 3.83, "r²SCAN": 3.94, "PBEsol": 3.45, "LDA": 3.39, "HSE06": 4.98}, {"member": "ZrO2", "r²SCAN+rVV10": 3.72, "r²SCAN": 3.81, "PBEsol": 3.34, "LDA": 3.29, "HSE06": 4.84}], "agreement": {"margin": 0.03, "all methods": {"on_each_member's_sign": {"agree": 3, "disagree": 0}, "on_each_pair's_order": {"agree": 3, "disagree": 0}}, "r²SCAN against r²SCAN+rVV10": {"on_each_member's_sign": {"agree": 3, "disagree": 0}, "on_each_pair's_order": {"agree": 3, "disagree": 0}, "mean_difference": 0.0967, "mean_absolute_difference_as_percent_of_the_mean_size": 2.6, "mean_absolute_difference_in_changes_between_members_as_percent_of_their_mean_size": 18.2}, "PBEsol against r²SCAN+rVV10": {"on_each_member's_sign": {"agree": 3, "disagree": 0}, "on_each_pair's_order": {"agree": 3, "disagree": 0}, "mean_difference": -0.38, "mean_absolute_difference_as_percent_of_the_mean_size": 10.1, "mean_absolute_difference_in_changes_between_members_as_percent_of_their_mean_size": 0.0}, "LDA against r²SCAN+rVV10": {"on_each_member's_sign": {"agree": 3, "disagree": 0}, "on_each_pair's_order": {"agree": 3, "disagree": 0}, "mean_difference": -0.433, "mean_absolute_difference_as_percent_of_the_mean_size": 11.5, "mean_absolute_difference_in_changes_between_members_as_percent_of_their_mean_size": 9.1}, "HSE06 against r²SCAN+rVV10": {"on_each_member's_sign": {"agree": 3, "disagree": 0}, "on_each_pair's_order": {"agree": 3, "disagree": 0}, "mean_difference": 1.13, "mean_absolute_difference_as_percent_of_the_mean_size": 30.0, "mean_absolute_difference_in_changes_between_members_as_percent_of_their_mean_size": 27.3}}}, {"quantity": "the barrier to uniform reversal across the cation planes, in meV per formula unit", "methods_and_checks": ["DFT, from structures that the learned potential PET-MAD proposed. Each semilocal functional has its own relaxations, and any other method is a single point on those of r²SCAN+rVV10. A film is a bulk cell, strained from its own composition's stress-free polar phase. A barrier is its top over the starting state, so it leaves out the larger climb from any lower structure on the way. Barriers have no measured values. The nearest checks against measurements follow, for r²SCAN+rVV10. The steepest slope of a uniform reversal's energy against its polarisation, on the route where it's least, against the coercive fields along c of (111) HfO2 films with Ce, Y or Zr: 7.7 times as large on 5 values (mark 50%). This missed our marks. Films switch by nuclei and moving walls."], "members": [{"member": "Hf0.5Zr0.5O2", "r²SCAN+rVV10": 155.0, "r²SCAN": 172.6, "PBEsol": 156.4, "LDA": 145.7, "HSE06": 191.7}, {"member": "HfO2", "r²SCAN+rVV10": 170.4, "r²SCAN": 188.5, "PBEsol": 170.7, "LDA": 160.3, "HSE06": 205.2}, {"member": "ZrO2", "r²SCAN+rVV10": 141.9, "r²SCAN": 159.6, "PBEsol": 144.2, "LDA": 132.7, "HSE06": 181.6}], "agreement": {"margin": 2.0, "all methods": {"on_each_member's_sign": {"agree": 3, "disagree": 0}, "on_each_pair's_order": {"agree": 3, "disagree": 0}}, "r²SCAN against r²SCAN+rVV10": {"on_each_member's_sign": {"agree": 3, "disagree": 0}, "on_each_pair's_order": {"agree": 3, "disagree": 0}, "mean_difference": 17.8, "mean_absolute_difference_as_percent_of_the_mean_size": 11.4, "mean_absolute_difference_in_changes_between_members_as_percent_of_their_mean_size": 1.8}, "PBEsol against r²SCAN+rVV10": {"on_each_member's_sign": {"agree": 3, "disagree": 0}, "on_each_pair's_order": {"agree": 3, "disagree": 0}, "mean_difference": 1.33, "mean_absolute_difference_as_percent_of_the_mean_size": 0.9, "mean_absolute_difference_in_changes_between_members_as_percent_of_their_mean_size": 7.0}, "LDA against r²SCAN+rVV10": {"on_each_member's_sign": {"agree": 3, "disagree": 0}, "on_each_pair's_order": {"agree": 3, "disagree": 0}, "mean_difference": -9.53, "mean_absolute_difference_as_percent_of_the_mean_size": 6.1, "mean_absolute_difference_in_changes_between_members_as_percent_of_their_mean_size": 3.2}, "HSE06 against r²SCAN+rVV10": {"on_each_member's_sign": {"agree": 3, "disagree": 0}, "on_each_pair's_order": {"agree": 3, "disagree": 0}, "mean_difference": 37.1, "mean_absolute_difference_as_percent_of_the_mean_size": 23.8, "mean_absolute_difference_in_changes_between_members_as_percent_of_their_mean_size": 17.2}}}, {"quantity": "the barrier on the lowest free path found, in meV per formula unit", "methods_and_checks": ["DFT, from structures that the learned potential PET-MAD proposed. Each semilocal functional has its own relaxations, and any other method is a single point on those of r²SCAN+rVV10. A film is a bulk cell, strained from its own composition's stress-free polar phase. A barrier is its top over the starting state, so it leaves out the larger climb from any lower structure on the way. On a free path the rows of atoms needn't reverse in step, so its barrier depends on the cell's size. The main method is r²SCAN+rVV10. The other methods have only the saddle that is highest in the main one. Barriers have no measured values. The nearest checks against measurements follow, for r²SCAN+rVV10. The steepest slope of a uniform reversal's energy against its polarisation, on the route where it's least, against the coercive fields along c of (111) HfO2 films with Ce, Y or Zr: 7.7 times as large on 5 values (mark 50%). This missed our marks. Films switch by nuclei and moving walls."], "members": [{"member": "Hf0.5Zr0.5O2", "note": "Its own record lists a doubt. In PET-MAD the free path passes through a structure 62 meV per formula unit below both polar states. The barrier that is given counts from the start, and the climb out of that structure is larger. The structure found as the free path's top lies no higher than an end of its path in HSE06 (4.5 meV per formula unit), so it's no top there, and isn't given as a barrier.", "r²SCAN+rVV10": 12.7, "r²SCAN": 6.9, "PBEsol": 10.6, "LDA": 17.1}, {"member": "HfO2", "note": "Its own record lists a doubt. In PET-MAD the free path passes through a structure 81 meV per formula unit below both polar states. The barrier that is given counts from the start, and the climb out of that structure is larger. The structure found as the free path's top lies no higher than an end of its path in HSE06 (5.8 meV per formula unit), so it's no top there, and isn't given as a barrier.", "r²SCAN+rVV10": 13.0, "r²SCAN": 6.3, "PBEsol": 10.2, "LDA": 17.7}, {"member": "ZrO2", "note": "Its own record lists a doubt. In PET-MAD the free path passes through a structure 60 meV per formula unit below both polar states. The barrier that is given counts from the start, and the climb out of that structure is larger. The structure found as the free path's top lies no higher than an end of its path in HSE06 (2.6 meV per formula unit), so it's no top there, and isn't given as a barrier.", "r²SCAN+rVV10": 12.6, "r²SCAN": 7.5, "PBEsol": 10.9, "LDA": 18.1}], "agreement": {"margin": 2.0, "all methods": {"on_each_member's_sign": {"agree": 3, "disagree": 0}, "on_each_pair's_order": {"agree": 0, "disagree": 0, "too_close_to_tell": 3}}, "r²SCAN against r²SCAN+rVV10": {"on_each_member's_sign": {"agree": 3, "disagree": 0}, "on_each_pair's_order": {"agree": 0, "disagree": 0, "too_close_to_tell": 3}, "mean_difference": -5.87, "mean_absolute_difference_as_percent_of_the_mean_size": 46.0, "mean_absolute_difference_in_changes_between_members_as_percent_of_their_mean_size": null}, "PBEsol against r²SCAN+rVV10": {"on_each_member's_sign": {"agree": 3, "disagree": 0}, "on_each_pair's_order": {"agree": 0, "disagree": 0, "too_close_to_tell": 3}, "mean_difference": -2.2, "mean_absolute_difference_as_percent_of_the_mean_size": 17.2, "mean_absolute_difference_in_changes_between_members_as_percent_of_their_mean_size": null}, "LDA against r²SCAN+rVV10": {"on_each_member's_sign": {"agree": 3, "disagree": 0}, "on_each_pair's_order": {"agree": 0, "disagree": 0, "too_close_to_tell": 3}, "mean_difference": 4.87, "mean_absolute_difference_as_percent_of_the_mean_size": 38.1, "mean_absolute_difference_in_changes_between_members_as_percent_of_their_mean_size": null}}}, {"quantity": "the polarisation that reverses by the tetragonal structure, in μC/cm²", "methods_and_checks": ["DFT, from structures that the learned potential PET-MAD proposed. Each semilocal functional has its own relaxations, and any other method is a single point on those of r²SCAN+rVV10. A film is a bulk cell, strained from its own composition's stress-free polar phase. The nearest checks against measurements follow, for r²SCAN+rVV10. The polarisation by the tetragonal route, against spontaneous ones inferred from Y-doped HfO2 films: 12% off on 3 values (mark 20%). This met our marks. That polarisation, against √3 times the remanent one of (111) HfO2 films with Ce, Y or Zr: 2.1 times as large on 5 values (mark 20%); the changes are 46% off; 2 of 2 go the right way. This missed our marks. A remanent value counts only the part of a film that is polar and switches."], "members": [{"member": "Hf0.5Zr0.5O2", "r²SCAN+rVV10": 42.6, "r²SCAN": 40.1, "PBEsol": 43.4, "LDA": 46.7}, {"member": "HfO2", "r²SCAN+rVV10": 43.2, "r²SCAN": 40.4, "PBEsol": 43.6, "LDA": 46.9}, {"member": "ZrO2", "r²SCAN+rVV10": 41.8, "r²SCAN": 39.2, "PBEsol": 42.8, "LDA": 46.2}], "agreement": {"margin": 0.3, "all methods": {"on_each_member's_sign": {"agree": 3, "disagree": 0}, "on_each_pair's_order": {"agree": 2, "disagree": 0, "too_close_to_tell": 1}}, "r²SCAN against r²SCAN+rVV10": {"on_each_member's_sign": {"agree": 3, "disagree": 0}, "on_each_pair's_order": {"agree": 2, "disagree": 0, "too_close_to_tell": 1}, "mean_difference": -2.63, "mean_absolute_difference_as_percent_of_the_mean_size": 6.2, "mean_absolute_difference_in_changes_between_members_as_percent_of_their_mean_size": 21.4}, "PBEsol against r²SCAN+rVV10": {"on_each_member's_sign": {"agree": 3, "disagree": 0}, "on_each_pair's_order": {"agree": 2, "disagree": 0, "too_close_to_tell": 1}, "mean_difference": 0.733, "mean_absolute_difference_as_percent_of_the_mean_size": 1.7, "mean_absolute_difference_in_changes_between_members_as_percent_of_their_mean_size": 42.9}, "LDA against r²SCAN+rVV10": {"on_each_member's_sign": {"agree": 3, "disagree": 0}, "on_each_pair's_order": {"agree": 2, "disagree": 0, "too_close_to_tell": 1}, "mean_difference": 4.07, "mean_absolute_difference_as_percent_of_the_mean_size": 9.6, "mean_absolute_difference_in_changes_between_members_as_percent_of_their_mean_size": 50.0}}}, {"quantity": "the polarisation that reverses across the cation planes, in μC/cm²", "methods_and_checks": ["DFT, from structures that the learned potential PET-MAD proposed. Each semilocal functional has its own relaxations, and any other method is a single point on those of r²SCAN+rVV10. A film is a bulk cell, strained from its own composition's stress-free polar phase. The nearest checks against measurements follow, for r²SCAN+rVV10. The polarisation by the tetragonal route, against spontaneous ones inferred from Y-doped HfO2 films: 12% off on 3 values (mark 20%). This met our marks. That polarisation, against √3 times the remanent one of (111) HfO2 films with Ce, Y or Zr: 2.1 times as large on 5 values (mark 20%); the changes are 46% off; 2 of 2 go the right way. This missed our marks. A remanent value counts only the part of a film that is polar and switches."], "members": [{"member": "Hf0.5Zr0.5O2", "r²SCAN+rVV10": 68.8, "r²SCAN": 70.8, "PBEsol": 68.4, "LDA": 67.0}, {"member": "HfO2", "r²SCAN+rVV10": 69.3, "r²SCAN": 71.5, "PBEsol": 69.0, "LDA": 67.6}, {"member": "ZrO2", "r²SCAN+rVV10": 68.9, "r²SCAN": 71.0, "PBEsol": 68.5, "LDA": 66.9}], "agreement": {"margin": 0.3, "all methods": {"on_each_member's_sign": {"agree": 3, "disagree": 0}, "on_each_pair's_order": {"agree": 2, "disagree": 0, "too_close_to_tell": 1}}, "r²SCAN against r²SCAN+rVV10": {"on_each_member's_sign": {"agree": 3, "disagree": 0}, "on_each_pair's_order": {"agree": 2, "disagree": 0, "too_close_to_tell": 1}, "mean_difference": 2.1, "mean_absolute_difference_as_percent_of_the_mean_size": 3.0, "mean_absolute_difference_in_changes_between_members_as_percent_of_their_mean_size": 40.0}, "PBEsol against r²SCAN+rVV10": {"on_each_member's_sign": {"agree": 3, "disagree": 0}, "on_each_pair's_order": {"agree": 2, "disagree": 0, "too_close_to_tell": 1}, "mean_difference": -0.367, "mean_absolute_difference_as_percent_of_the_mean_size": 0.5, "mean_absolute_difference_in_changes_between_members_as_percent_of_their_mean_size": 20.0}, "LDA against r²SCAN+rVV10": {"on_each_member's_sign": {"agree": 3, "disagree": 0}, "on_each_pair's_order": {"agree": 2, "disagree": 0, "too_close_to_tell": 1}, "mean_difference": -1.83, "mean_absolute_difference_as_percent_of_the_mean_size": 2.7, "mean_absolute_difference_in_changes_between_members_as_percent_of_their_mean_size": 60.0}}}]}